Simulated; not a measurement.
{"series": "Core levels of the products of the adsorption of MeSO3H on the metals, nitrides and oxides that meet in selective deposition", "what_changes": "the surface", "about": "These values are gathered from the members' own records, and the series may have further members that aren't given here. A pair of members is compared in the methods that have both. The methods disagree on it if two put it in opposite orders, each by more than any stated margin, and it's otherwise too close to tell if one is within that margin. Signs are counted likewise. A percentage is null where the mean size is within the margin. Agreement between methods doesn't show that they're right.", "quantities": [{"quantity": "S 2p3/2 binding energy from the Fermi level, in eV", "methods_and_checks": ["Plane-wave PAW DFT in VASP 6.6.1, as the difference of total energies with and without a core hole, corrected on a surface for the hole's periodic images. Each functional takes the same structure, which r²SCAN+rVV10 in our DFT code relaxed, mostly from a learned potential's proposal. Each element's binding energies are tied to one measured line, so the functionals' agreement on their size shows little, and it's their changes between members that test them. The runs have a frozen core, and on our test molecules r²SCAN's 2p shifts of Al, Si, P and S were on average 6 to 7% larger than all-electron PySCF's, by up to 0.6 eV, and some metals' were off by as large a share or more. A small shift whose initial- and final-state parts nearly cancel can be off by a larger one. A member with unlike atoms of an element gives the sort that its note names. Unless the quantity names an element, that atom can be of another element from one member to the next, as the one that binds comes first. Outside metals each face has its own zero, its vacuum level, so a change of binding energy between faces includes that of their potentials, and spectra wouldn't show it as it stands. Members can differ in their site and coverage, and their own records have the known errors."], "members": [{"member": "bare Co(0001)", "note": "2p3/2 of S in CH3O2S, bonded to 2 O and C, and to Co of the surface; its sort is unchecked against measurements", "r²SCAN": 166.14, "RPBE": 166.02, "PBEsol": 165.98}, {"member": "bare Ru(0001)", "note": "2p3/2 of S in CH3O2S, bonded to 2 O and C, and to Ru of the surface; its sort is unchecked against measurements", "r²SCAN": 166.25, "RPBE": 166.14, "PBEsol": 166.1}, {"member": "Ru(0001), with a quarter layer of O in hcp hollows (2×2)", "note": "2p3/2 of S in CH3O3S, bonded to 3 O and C; its sort is unchecked against measurements", "r²SCAN": 168.51, "RPBE": 168.23, "PBEsol": 168.11}, {"member": "bare Mo(110)", "note": "2p3/2 of S in CH3OS, bonded to O and C, and to 2 Mo of the surface; its sort is unchecked against measurements", "r²SCAN": 164.38, "RPBE": 164.35, "PBEsol": 164.37}, {"member": "Mo(110), with half a layer of O in threefold hollows (2×1)", "note": "2p3/2 of S in CH3O3S, bonded to 3 O and C; its sort is unchecked against measurements", "r²SCAN": 168.7, "RPBE": 168.39, "PBEsol": 168.3}, {"member": "bare W(110)", "note": "2p3/2 of S in CH3O2S, bonded to 2 O and C, and to W of the surface; its sort is unchecked against measurements", "r²SCAN": 166.45, "RPBE": 166.33, "PBEsol": 166.3}, {"member": "bare TiN(100)", "note": "2p3/2 of S in CH3O2S, bonded to 2 O and C; its sort is unchecked against measurements", "r²SCAN": 167.05, "RPBE": 166.8, "PBEsol": 166.74}, {"member": "TiN(111), with a full layer of O in the places of the next N, and H on one O in three", "note": "2p3/2 of S in CH3O3S (which has no bond to the surface), bonded to 3 O and C; its own record has a doubt; its sort is unchecked against measurements. With a hole in every cell the work function is under 2 eV, so the species probably draws too many electrons.", "r²SCAN": 168.54, "RPBE": 168.3, "PBEsol": 168.17}], "agreement": {"margin": 0.1, "all methods": {"on_each_member's_sign": {"agree": 8, "disagree": 0}, "on_each_pair's_order": {"agree": 26, "disagree": 0, "too_close_to_tell": 2}}, "RPBE against r²SCAN": {"on_each_member's_sign": {"agree": 8, "disagree": 0}, "on_each_pair's_order": {"agree": 26, "disagree": 0, "too_close_to_tell": 2}, "mean_difference": -0.182, "mean_absolute_difference_as_percent_of_the_mean_size": 0.1, "mean_absolute_difference_in_changes_between_members_as_percent_of_their_mean_size": 6.7}, "PBEsol against r²SCAN": {"on_each_member's_sign": {"agree": 8, "disagree": 0}, "on_each_pair's_order": {"agree": 27, "disagree": 0, "too_close_to_tell": 1}, "mean_difference": -0.244, "mean_absolute_difference_as_percent_of_the_mean_size": 0.1, "mean_absolute_difference_in_changes_between_members_as_percent_of_their_mean_size": 9.7}}}, {"quantity": "shift from free MeSO3H's S bonded to 3 O and C, in eV", "methods_and_checks": ["Plane-wave PAW DFT in VASP 6.6.1, as the difference of total energies with and without a core hole, corrected on a surface for the hole's periodic images. Each functional takes the same structure, which r²SCAN+rVV10 in our DFT code relaxed, mostly from a learned potential's proposal. Each element's binding energies are tied to one measured line, so the functionals' agreement on their size shows little, and it's their changes between members that test them. The runs have a frozen core, and on our test molecules r²SCAN's 2p shifts of Al, Si, P and S were on average 6 to 7% larger than all-electron PySCF's, by up to 0.6 eV, and some metals' were off by as large a share or more. A small shift whose initial- and final-state parts nearly cancel can be off by a larger one. A member with unlike atoms of an element gives the sort that its note names. Unless the quantity names an element, that atom can be of another element from one member to the next, as the one that binds comes first. Outside metals each face has its own zero, its vacuum level, so a change of binding energy between faces includes that of their potentials, and spectra wouldn't show it as it stands. Members can differ in their site and coverage, and their own records have the known errors."], "members": [{"member": "bare Co(0001)", "note": "2p3/2 of S in CH3O2S, bonded to 2 O and C, and to Co of the surface; counted from free MeSO3H's S bonded to 3 O and C; its sort is unchecked against measurements", "r²SCAN": -3.72, "RPBE": -3.72, "PBEsol": -3.46}, {"member": "bare Ru(0001)", "note": "2p3/2 of S in CH3O2S, bonded to 2 O and C, and to Ru of the surface; counted from free MeSO3H's S bonded to 3 O and C; its sort is unchecked against measurements", "r²SCAN": -3.56, "RPBE": -3.52, "PBEsol": -3.27}, {"member": "Ru(0001), with a quarter layer of O in hcp hollows (2×2)", "note": "2p3/2 of S in CH3O3S, bonded to 3 O and C; counted from free MeSO3H's S bonded to 3 O and C; its sort is unchecked against measurements", "r²SCAN": -1.15, "RPBE": -1.27, "PBEsol": -1.14}, {"member": "bare Mo(110)", "note": "2p3/2 of S in CH3OS, bonded to O and C, and to 2 Mo of the surface; counted from free MeSO3H's S bonded to 3 O and C; its sort is unchecked against measurements", "r²SCAN": -5.85, "RPBE": -5.73, "PBEsol": -5.44}, {"member": "Mo(110), with half a layer of O in threefold hollows (2×1)", "note": "2p3/2 of S in CH3O3S, bonded to 3 O and C; counted from free MeSO3H's S bonded to 3 O and C; its sort is unchecked against measurements", "r²SCAN": -1.07, "RPBE": -1.23, "PBEsol": -1.09}, {"member": "bare W(110)", "note": "2p3/2 of S in CH3O2S, bonded to 2 O and C, and to W of the surface; counted from free MeSO3H's S bonded to 3 O and C; its sort is unchecked against measurements", "r²SCAN": -3.5, "RPBE": -3.51, "PBEsol": -3.34}, {"member": "bare TiN(100)", "note": "2p3/2 of S in CH3O2S, bonded to 2 O and C; counted from free MeSO3H's S bonded to 3 O and C; its sort is unchecked against measurements", "r²SCAN": -5.11, "RPBE": -5.1, "PBEsol": -4.91}, {"member": "TiN(111), with a full layer of O in the places of the next N, and H on one O in three", "note": "2p3/2 of S in CH3O3S (which has no bond to the surface), bonded to 3 O and C; counted from free MeSO3H's S bonded to 3 O and C; its own record has a doubt; its sort is unchecked against measurements. With a hole in every cell the work function is under 2 eV, so the species probably draws too many electrons.", "r²SCAN": -2.85, "RPBE": -2.88, "PBEsol": -2.82}, {"member": "β-Si₃N₄(0001) with 6.0 NH₂ and 6.0 NH per nm²", "note": "2p3/2 of S in CH3O3S (which has no bond to the surface), bonded to 3 O and C; counted from free MeSO3H's S bonded to 3 O and C; its sort is unchecked against measurements", "r²SCAN": -3.1, "HSE06": -3.15, "PBEsol": -3.09}, {"member": "hydroxylated α-Al₂O₃(0001), with 15.3 bridging OH per nm²", "note": "2p3/2 of S in CH3O3S (which has no bond to the surface), bonded to 3 O and C; counted from free MeSO3H's S bonded to 3 O and C; its sort is unchecked against measurements", "r²SCAN": -2.49, "HSE06": -2.55, "PBEsol": -2.49}, {"member": "hydroxylated monoclinic HfO₂(-111), with 2.3 terminal OH and 2.3 bridging OH per nm²", "note": "2p3/2 of S in CH3O3S, bonded to 3 O and C; counted from free MeSO3H's S bonded to 3 O and C; its sort is unchecked against measurements", "r²SCAN": -1.47, "HSE06": -1.48, "PBEsol": -1.51}], "agreement": {"margin": 0.1, "all methods": {"on_each_member's_sign": {"agree": 11, "disagree": 0}, "on_each_pair's_order": {"agree": 53, "disagree": 0, "too_close_to_tell": 2}}, "PBEsol against r²SCAN": {"on_each_member's_sign": {"agree": 11, "disagree": 0}, "on_each_pair's_order": {"agree": 53, "disagree": 0, "too_close_to_tell": 2}, "mean_difference": 0.119, "mean_absolute_difference_as_percent_of_the_mean_size": 4.2, "mean_absolute_difference_in_changes_between_members_as_percent_of_their_mean_size": 9.7}, "RPBE against r²SCAN": {"on_each_member's_sign": {"agree": 8, "disagree": 0}, "on_each_pair's_order": {"agree": 26, "disagree": 0, "too_close_to_tell": 2}, "mean_difference": -0.0187, "mean_absolute_difference_as_percent_of_the_mean_size": 1.8, "mean_absolute_difference_in_changes_between_members_as_percent_of_their_mean_size": 5.2}, "HSE06 against r²SCAN": {"on_each_member's_sign": {"agree": 3, "disagree": 0}, "on_each_pair's_order": {"agree": 3, "disagree": 0}, "mean_difference": -0.04, "mean_absolute_difference_as_percent_of_the_mean_size": 1.7, "mean_absolute_difference_in_changes_between_members_as_percent_of_their_mean_size": 3.1}}}, {"quantity": "O 1s binding energy from the Fermi level, in eV", "methods_and_checks": ["Plane-wave PAW DFT in VASP 6.6.1, as the difference of total energies with and without a core hole, corrected on a surface for the hole's periodic images. Each functional takes the same structure, which r²SCAN+rVV10 in our DFT code relaxed, mostly from a learned potential's proposal. Each element's binding energies are tied to one measured line, so the functionals' agreement on their size shows little, and it's their changes between members that test them. The runs have a frozen core, and on our test molecules r²SCAN's 2p shifts of Al, Si, P and S were on average 6 to 7% larger than all-electron PySCF's, by up to 0.6 eV, and some metals' were off by as large a share or more. A small shift whose initial- and final-state parts nearly cancel can be off by a larger one. A member with unlike atoms of an element gives the sort that its note names. Unless the quantity names an element, that atom can be of another element from one member to the next, as the one that binds comes first. Outside metals each face has its own zero, its vacuum level, so a change of binding energy between faces includes that of their potentials, and spectra wouldn't show it as it stands. Members can differ in their site and coverage, and their own records have the known errors."], "members": [{"member": "bare Co(0001)", "note": "1s of O in OH, bonded to H, and to 3 Co of the surface; its sort is unchecked against measurements", "r²SCAN": 531.62, "RPBE": 531.61, "PBEsol": 531.75}, {"member": "bare Ru(0001)", "note": "1s of O in OH, bonded to H, and to 3 Ru of the surface; its sort is unchecked against measurements", "r²SCAN": 531.4, "RPBE": 531.41, "PBEsol": 531.57}, {"member": "Ru(0001), with a quarter layer of O in hcp hollows (2×2)", "note": "1s of O in CH3O3S, bonded to S, and to Ru of the surface; its sort is unchecked against measurements", "r²SCAN": 532.2, "RPBE": 532.12, "PBEsol": 532.22}, {"member": "bare Mo(110)", "note": "1s of O, bonded to 3 Mo of the surface; its sort is unchecked against measurements", "r²SCAN": 530.14, "RPBE": 530.21, "PBEsol": 530.42}, {"member": "Mo(110), with half a layer of O in threefold hollows (2×1)", "note": "1s of O in CH3O3S, bonded to S, and to 2 Mo of the surface; its sort is unchecked against measurements", "r²SCAN": 532.57, "RPBE": 532.47, "PBEsol": 532.62}, {"member": "bare W(110)", "note": "1s of O in OH, bonded to H, and to 2 W of the surface; its sort is unchecked against measurements", "r²SCAN": 531.52, "RPBE": 531.53, "PBEsol": 531.65}, {"member": "bare TiN(100)", "note": "1s of O in OH, bonded to H, and to Ti of the surface; its sort is unchecked against measurements", "r²SCAN": 530.86, "RPBE": 530.78, "PBEsol": 530.81}, {"member": "TiN(111), with a full layer of O in the places of the next N, and H on one O in three", "note": "1s of O in CH3O3S (which has no bond to the surface), bonded to S; its own record has a doubt; its sort is unchecked against measurements. With a hole in every cell the work function is under 2 eV, so the species probably draws too many electrons.", "r²SCAN": 531.99, "RPBE": 531.99, "PBEsol": 532.05}]}, {"quantity": "shift from free MeSO3H's O bonded to H and S, in eV", "methods_and_checks": ["Plane-wave PAW DFT in VASP 6.6.1, as the difference of total energies with and without a core hole, corrected on a surface for the hole's periodic images. Each functional takes the same structure, which r²SCAN+rVV10 in our DFT code relaxed, mostly from a learned potential's proposal. Each element's binding energies are tied to one measured line, so the functionals' agreement on their size shows little, and it's their changes between members that test them. The runs have a frozen core, and on our test molecules r²SCAN's 2p shifts of Al, Si, P and S were on average 6 to 7% larger than all-electron PySCF's, by up to 0.6 eV, and some metals' were off by as large a share or more. A small shift whose initial- and final-state parts nearly cancel can be off by a larger one. A member with unlike atoms of an element gives the sort that its note names. Unless the quantity names an element, that atom can be of another element from one member to the next, as the one that binds comes first. Outside metals each face has its own zero, its vacuum level, so a change of binding energy between faces includes that of their potentials, and spectra wouldn't show it as it stands. Members can differ in their site and coverage, and their own records have the known errors."], "members": [{"member": "bare Co(0001)", "note": "1s of O in OH, bonded to H, and to 3 Co of the surface; counted from free MeSO3H's O bonded to H and S; its sort is unchecked against measurements", "r²SCAN": -3.67, "RPBE": -3.72, "PBEsol": -3.4}, {"member": "bare Ru(0001)", "note": "1s of O in OH, bonded to H, and to 3 Ru of the surface; counted from free MeSO3H's O bonded to H and S; its sort is unchecked against measurements", "r²SCAN": -3.85, "RPBE": -3.83, "PBEsol": -3.5}, {"member": "bare Mo(110)", "note": "1s of O in OH, bonded to H, and to 2 Mo of the surface; counted from free MeSO3H's O bonded to H and S; its sort is unchecked against measurements", "r²SCAN": -4.33, "RPBE": -4.33, "PBEsol": -4.07}, {"member": "bare W(110)", "note": "1s of O in OH, bonded to H, and to 2 W of the surface; counted from free MeSO3H's O bonded to H and S; its sort is unchecked against measurements", "r²SCAN": -3.87, "RPBE": -3.9, "PBEsol": -3.69}, {"member": "bare TiN(100)", "note": "1s of O in OH, bonded to H, and to Ti of the surface; counted from free MeSO3H's O bonded to H and S; its sort is unchecked against measurements", "r²SCAN": -6.73, "RPBE": -6.7, "PBEsol": -6.54}], "agreement": {"margin": 0.1, "all methods": {"on_each_member's_sign": {"agree": 5, "disagree": 0}, "on_each_pair's_order": {"agree": 8, "disagree": 0, "too_close_to_tell": 2}}, "RPBE against r²SCAN": {"on_each_member's_sign": {"agree": 5, "disagree": 0}, "on_each_pair's_order": {"agree": 9, "disagree": 0, "too_close_to_tell": 1}, "mean_difference": -0.006, "mean_absolute_difference_as_percent_of_the_mean_size": 0.6, "mean_absolute_difference_in_changes_between_members_as_percent_of_their_mean_size": 3.2}, "PBEsol against r²SCAN": {"on_each_member's_sign": {"agree": 5, "disagree": 0}, "on_each_pair's_order": {"agree": 8, "disagree": 0, "too_close_to_tell": 2}, "mean_difference": 0.25, "mean_absolute_difference_as_percent_of_the_mean_size": 5.6, "mean_absolute_difference_in_changes_between_members_as_percent_of_their_mean_size": 6.4}}}, {"quantity": "C 1s binding energy from the Fermi level, in eV", "methods_and_checks": ["Plane-wave PAW DFT in VASP 6.6.1, as the difference of total energies with and without a core hole, corrected on a surface for the hole's periodic images. Each functional takes the same structure, which r²SCAN+rVV10 in our DFT code relaxed, mostly from a learned potential's proposal. Each element's binding energies are tied to one measured line, so the functionals' agreement on their size shows little, and it's their changes between members that test them. The runs have a frozen core, and on our test molecules r²SCAN's 2p shifts of Al, Si, P and S were on average 6 to 7% larger than all-electron PySCF's, by up to 0.6 eV, and some metals' were off by as large a share or more. A small shift whose initial- and final-state parts nearly cancel can be off by a larger one. A member with unlike atoms of an element gives the sort that its note names. Unless the quantity names an element, that atom can be of another element from one member to the next, as the one that binds comes first. Outside metals each face has its own zero, its vacuum level, so a change of binding energy between faces includes that of their potentials, and spectra wouldn't show it as it stands. Members can differ in their site and coverage, and their own records have the known errors."], "members": [{"member": "bare Co(0001)", "note": "1s of C in CH3O2S, bonded to 3 H and S; its sort is unchecked against measurements", "r²SCAN": 285.19, "RPBE": 285.17, "PBEsol": 285.14}, {"member": "bare Ru(0001)", "note": "1s of C in CH3O2S, bonded to 3 H and S; its sort is unchecked against measurements", "r²SCAN": 285.18, "RPBE": 285.2, "PBEsol": 285.17}, {"member": "Ru(0001), with a quarter layer of O in hcp hollows (2×2)", "note": "1s of C in CH3O3S, bonded to 3 H and S; its own record has a doubt; its sort is unchecked against measurements. With a hole in every cell the work function is under 2 eV, so the species probably draws too many electrons.", "r²SCAN": 286.45, "RPBE": 286.41, "PBEsol": 286.32}, {"member": "bare Mo(110)", "note": "1s of C in CH3OS, bonded to 3 H and S; its sort is unchecked against measurements", "r²SCAN": 285.0, "RPBE": 284.99, "PBEsol": 284.96}, {"member": "Mo(110), with half a layer of O in threefold hollows (2×1)", "note": "1s of C in CH3O3S, bonded to 3 H and S; its own record has a doubt; its sort is unchecked against measurements. With a hole in every cell the work function is under 2 eV, so the species probably draws too many electrons.", "r²SCAN": 286.2, "RPBE": 286.19, "PBEsol": 286.13}, {"member": "bare W(110)", "note": "1s of C in CH3O2S, bonded to 3 H and S; its sort is unchecked against measurements", "r²SCAN": 285.17, "RPBE": 285.18, "PBEsol": 285.16}, {"member": "bare TiN(100)", "note": "1s of C in CH3O2S, bonded to 3 H and S; its own record has a doubt; its sort is unchecked against measurements. With a hole in every cell the work function is under 2 eV, so the species probably draws too many electrons.", "r²SCAN": 286.1, "RPBE": 285.96, "PBEsol": 285.89}, {"member": "TiN(111), with a full layer of O in the places of the next N, and H on one O in three", "note": "1s of C in CH3O3S (which has no bond to the surface), bonded to 3 H and S; its own record has a doubt; its sort is unchecked against measurements. With a hole in every cell the work function is under 2 eV, so the species probably draws too many electrons.", "r²SCAN": 286.59, "RPBE": 286.35, "PBEsol": 286.42}], "agreement": {"margin": 0.1, "all methods": {"on_each_member's_sign": {"agree": 8, "disagree": 0}, "on_each_pair's_order": {"agree": 23, "disagree": 0, "too_close_to_tell": 5}}, "RPBE against r²SCAN": {"on_each_member's_sign": {"agree": 8, "disagree": 0}, "on_each_pair's_order": {"agree": 23, "disagree": 0, "too_close_to_tell": 5}, "mean_difference": -0.0537, "mean_absolute_difference_as_percent_of_the_mean_size": 0.0, "mean_absolute_difference_in_changes_between_members_as_percent_of_their_mean_size": 12.4}, "PBEsol against r²SCAN": {"on_each_member's_sign": {"agree": 8, "disagree": 0}, "on_each_pair's_order": {"agree": 23, "disagree": 0, "too_close_to_tell": 5}, "mean_difference": -0.0862, "mean_absolute_difference_as_percent_of_the_mean_size": 0.0, "mean_absolute_difference_in_changes_between_members_as_percent_of_their_mean_size": 11.6}}}, {"quantity": "shift from free MeSO3H's C bonded to 3 H and S, in eV", "methods_and_checks": ["Plane-wave PAW DFT in VASP 6.6.1, as the difference of total energies with and without a core hole, corrected on a surface for the hole's periodic images. Each functional takes the same structure, which r²SCAN+rVV10 in our DFT code relaxed, mostly from a learned potential's proposal. Each element's binding energies are tied to one measured line, so the functionals' agreement on their size shows little, and it's their changes between members that test them. The runs have a frozen core, and on our test molecules r²SCAN's 2p shifts of Al, Si, P and S were on average 6 to 7% larger than all-electron PySCF's, by up to 0.6 eV, and some metals' were off by as large a share or more. A small shift whose initial- and final-state parts nearly cancel can be off by a larger one. A member with unlike atoms of an element gives the sort that its note names. Unless the quantity names an element, that atom can be of another element from one member to the next, as the one that binds comes first. Outside metals each face has its own zero, its vacuum level, so a change of binding energy between faces includes that of their potentials, and spectra wouldn't show it as it stands. Members can differ in their site and coverage, and their own records have the known errors."], "members": [{"member": "bare Co(0001)", "note": "1s of C in CH3O2S, bonded to 3 H and S; counted from free MeSO3H's C bonded to 3 H and S; its sort is unchecked against measurements", "r²SCAN": -1.93, "RPBE": -2.06, "PBEsol": -1.86}, {"member": "bare Ru(0001)", "note": "1s of C in CH3O2S, bonded to 3 H and S; counted from free MeSO3H's C bonded to 3 H and S; its sort is unchecked against measurements", "r²SCAN": -1.9, "RPBE": -1.95, "PBEsol": -1.76}, {"member": "Ru(0001), with a quarter layer of O in hcp hollows (2×2)", "note": "1s of C in CH3O3S, bonded to 3 H and S; counted from free MeSO3H's C bonded to 3 H and S; its own record has a doubt; its sort is unchecked against measurements. With a hole in every cell the work function is under 2 eV, so the species probably draws too many electrons.", "r²SCAN": -0.47, "RPBE": -0.58, "PBEsol": -0.48}, {"member": "bare Mo(110)", "note": "1s of C in CH3OS, bonded to 3 H and S; counted from free MeSO3H's C bonded to 3 H and S; its sort is unchecked against measurements", "r²SCAN": -2.5, "RPBE": -2.58, "PBEsol": -2.4}, {"member": "Mo(110), with half a layer of O in threefold hollows (2×1)", "note": "1s of C in CH3O3S, bonded to 3 H and S; counted from free MeSO3H's C bonded to 3 H and S; its own record has a doubt; its sort is unchecked against measurements. With a hole in every cell the work function is under 2 eV, so the species probably draws too many electrons.", "r²SCAN": -0.83, "RPBE": -0.92, "PBEsol": -0.82}, {"member": "bare W(110)", "note": "1s of C in CH3O2S, bonded to 3 H and S; counted from free MeSO3H's C bonded to 3 H and S; its sort is unchecked against measurements", "r²SCAN": -2.04, "RPBE": -2.15, "PBEsol": -2.03}, {"member": "bare TiN(100)", "note": "1s of C in CH3O2S, bonded to 3 H and S; counted from free MeSO3H's C bonded to 3 H and S; its own record has a doubt; its sort is unchecked against measurements. With a hole in every cell the work function is under 2 eV, so the species probably draws too many electrons.", "r²SCAN": -3.33, "RPBE": -3.43, "PBEsol": -3.3}, {"member": "TiN(111), with a full layer of O in the places of the next N, and H on one O in three", "note": "1s of C in CH3O3S (which has no bond to the surface), bonded to 3 H and S; counted from free MeSO3H's C bonded to 3 H and S; its own record has a doubt; its sort is unchecked against measurements. With a hole in every cell the work function is under 2 eV, so the species probably draws too many electrons.", "r²SCAN": -2.06, "RPBE": -2.31, "PBEsol": -2.12}, {"member": "β-Si₃N₄(0001) with 6.0 NH₂ and 6.0 NH per nm²", "note": "1s of C in CH3O3S (which has no bond to the surface), bonded to 3 H and S; counted from free MeSO3H's C bonded to 3 H and S; its sort is unchecked against measurements", "r²SCAN": -2.58, "HSE06": -2.6, "PBEsol": -2.56}, {"member": "hydroxylated α-Al₂O₃(0001), with 15.3 bridging OH per nm²", "note": "1s of C in CH3O3S (which has no bond to the surface), bonded to 3 H and S; counted from free MeSO3H's C bonded to 3 H and S; its sort is unchecked against measurements", "r²SCAN": -2.06, "HSE06": -2.1, "PBEsol": -2.06}, {"member": "hydroxylated monoclinic HfO₂(-111), with 2.3 terminal OH and 2.3 bridging OH per nm²", "note": "1s of C in CH3O3S, bonded to 3 H and S; counted from free MeSO3H's C bonded to 3 H and S; its sort is unchecked against measurements", "r²SCAN": -1.45, "HSE06": -1.45, "PBEsol": -1.48}], "agreement": {"margin": 0.1, "all methods": {"on_each_member's_sign": {"agree": 11, "disagree": 0}, "on_each_pair's_order": {"agree": 49, "disagree": 0, "too_close_to_tell": 6}}, "PBEsol against r²SCAN": {"on_each_member's_sign": {"agree": 11, "disagree": 0}, "on_each_pair's_order": {"agree": 50, "disagree": 0, "too_close_to_tell": 5}, "mean_difference": 0.0255, "mean_absolute_difference_as_percent_of_the_mean_size": 2.3, "mean_absolute_difference_in_changes_between_members_as_percent_of_their_mean_size": 7.3}, "RPBE against r²SCAN": {"on_each_member's_sign": {"agree": 8, "disagree": 0}, "on_each_pair's_order": {"agree": 25, "disagree": 0, "too_close_to_tell": 3}, "mean_difference": -0.115, "mean_absolute_difference_as_percent_of_the_mean_size": 6.1, "mean_absolute_difference_in_changes_between_members_as_percent_of_their_mean_size": 5.9}, "HSE06 against r²SCAN": {"on_each_member's_sign": {"agree": 3, "disagree": 0}, "on_each_pair's_order": {"agree": 3, "disagree": 0}, "mean_difference": -0.02, "mean_absolute_difference_as_percent_of_the_mean_size": 1.0, "mean_absolute_difference_in_changes_between_members_as_percent_of_their_mean_size": 3.5}}}, {"quantity": "shift from free MeSO3H's O bonded to S, in eV", "methods_and_checks": ["Plane-wave PAW DFT in VASP 6.6.1, as the difference of total energies with and without a core hole, corrected on a surface for the hole's periodic images. Each functional takes the same structure, which r²SCAN+rVV10 in our DFT code relaxed, mostly from a learned potential's proposal. Each element's binding energies are tied to one measured line, so the functionals' agreement on their size shows little, and it's their changes between members that test them. The runs have a frozen core, and on our test molecules r²SCAN's 2p shifts of Al, Si, P and S were on average 6 to 7% larger than all-electron PySCF's, by up to 0.6 eV, and some metals' were off by as large a share or more. A small shift whose initial- and final-state parts nearly cancel can be off by a larger one. A member with unlike atoms of an element gives the sort that its note names. Unless the quantity names an element, that atom can be of another element from one member to the next, as the one that binds comes first. Outside metals each face has its own zero, its vacuum level, so a change of binding energy between faces includes that of their potentials, and spectra wouldn't show it as it stands. Members can differ in their site and coverage, and their own records have the known errors."], "members": [{"member": "bare Co(0001)", "note": "1s of O in CH3O2S, bonded to S, and to 2 Co of the surface; counted from free MeSO3H's O bonded to S; its sort is unchecked against measurements", "RPBE": -2.51, "PBEsol": -2.24}, {"member": "bare Ru(0001)", "note": "1s of O in CH3O2S, bonded to S, and to Ru of the surface; counted from free MeSO3H's O bonded to S; its sort is unchecked against measurements", "r²SCAN": -2.47, "RPBE": -2.54, "PBEsol": -2.3}, {"member": "Ru(0001), with a quarter layer of O in hcp hollows (2×2)", "note": "1s of O in CH3O3S, bonded to S, and to Ru of the surface; counted from free MeSO3H's O bonded to S; its sort is unchecked against measurements", "r²SCAN": -1.03, "RPBE": -1.18, "PBEsol": -0.99}, {"member": "bare Mo(110)", "note": "1s of O, bonded to 3 Mo of the surface; counted from free MeSO3H's O bonded to S; its sort is unchecked against measurements", "r²SCAN": -3.67, "RPBE": -3.67, "PBEsol": -3.36}, {"member": "Mo(110), with half a layer of O in threefold hollows (2×1)", "note": "1s of O in CH3O3S, bonded to S, and to 2 Mo of the surface; counted from free MeSO3H's O bonded to S; its sort is unchecked against measurements", "r²SCAN": -0.77, "RPBE": -0.95, "PBEsol": -0.74}, {"member": "bare W(110)", "note": "1s of O in CH3O2S, bonded to S, and to W of the surface; counted from free MeSO3H's O bonded to S; its sort is unchecked against measurements", "r²SCAN": -2.15, "RPBE": -2.27, "PBEsol": -2.09}, {"member": "bare TiN(100)", "note": "1s of O in CH3O2S, bonded to S, and to Ti of the surface; counted from free MeSO3H's O bonded to S; its sort is unchecked against measurements", "r²SCAN": -3.53, "RPBE": -3.65, "PBEsol": -3.48}, {"member": "TiN(111), with a full layer of O in the places of the next N, and H on one O in three", "note": "1s of O in CH3O3S (which has no bond to the surface), bonded to S; counted from free MeSO3H's O bonded to S; its own record has a doubt; its sort is unchecked against measurements. With a hole in every cell the work function is under 2 eV, so the species probably draws too many electrons.", "r²SCAN": -2.97, "RPBE": -2.99, "PBEsol": -2.91}, {"member": "β-Si₃N₄(0001) with 6.0 NH₂ and 6.0 NH per nm²", "note": "1s of O in CH3O3S (which has no bond to the surface), bonded to S; counted from free MeSO3H's O bonded to S; its sort is unchecked against measurements", "r²SCAN": -3.14, "HSE06": -3.18, "PBEsol": -3.13}, {"member": "hydroxylated α-Al₂O₃(0001), with 15.3 bridging OH per nm²", "note": "1s of O in CH3O3S (which has no bond to the surface), bonded to S; the mean of 2 at -2.55 and 1 at -2.30 in r²SCAN; counted from free MeSO3H's O bonded to S; its sort is unchecked against measurements", "r²SCAN": -2.47, "HSE06": -2.52, "PBEsol": -2.48}, {"member": "hydroxylated monoclinic HfO₂(-111), with 2.3 terminal OH and 2.3 bridging OH per nm²", "note": "1s of O in CH3O3S, bonded to S, and to Hf of the surface; counted from free MeSO3H's O bonded to S; its sort is unchecked against measurements", "r²SCAN": -1.42, "HSE06": -1.44, "PBEsol": -1.49}]}, {"quantity": "shift from the substrate's own line, of a surface atom that the species has changed, in eV", "methods_and_checks": ["Plane-wave PAW DFT in VASP 6.6.1, as the difference of total energies with and without a core hole, corrected on a surface for the hole's periodic images. Each functional takes the same structure, which r²SCAN+rVV10 in our DFT code relaxed, mostly from a learned potential's proposal. Each element's binding energies are tied to one measured line, so the functionals' agreement on their size shows little, and it's their changes between members that test them. The runs have a frozen core, and on our test molecules r²SCAN's 2p shifts of Al, Si, P and S were on average 6 to 7% larger than all-electron PySCF's, by up to 0.6 eV, and some metals' were off by as large a share or more. A small shift whose initial- and final-state parts nearly cancel can be off by a larger one. A member with unlike atoms of an element gives the sort that its note names. Unless the quantity names an element, that atom can be of another element from one member to the next, as the one that binds comes first. Outside metals each face has its own zero, its vacuum level, so a change of binding energy between faces includes that of their potentials, and spectra wouldn't show it as it stands. Members can differ in their site and coverage, and their own records have the known errors."], "members": [{"member": "bare Co(0001)", "note": "2p3/2 of surface Co bonded to 9 Co, and to O of the species; its own record has a doubt; its sort is unchecked against measurements", "r²SCAN": -0.14, "RPBE": -0.19, "PBEsol": -0.19}, {"member": "bare Ru(0001)", "note": "3d5/2 of surface Ru bonded to 9 Ru, and to O of the species; its sort is unchecked against measurements", "r²SCAN": -0.21, "RPBE": -0.2, "PBEsol": -0.17}, {"member": "Ru(0001), with a quarter layer of O in hcp hollows (2×2)", "note": "3d5/2 of surface Ru bonded to 9 Ru, and to O of the species; its sort is unchecked against measurements", "r²SCAN": -0.08, "RPBE": -0.08, "PBEsol": -0.06}, {"member": "bare Mo(110)", "note": "3d5/2 of surface Mo bonded to 10 Mo, and to O of the species; its sort is unchecked against measurements", "r²SCAN": 0.03, "RPBE": 0.01, "PBEsol": 0.01}, {"member": "Mo(110), with half a layer of O in threefold hollows (2×1)", "note": "3d5/2 of surface Mo bonded to O and 10 Mo, and to O of the species; its sort is unchecked against measurements", "r²SCAN": 0.17, "RPBE": 0.13, "PBEsol": 0.13}, {"member": "bare W(110)", "note": "4f7/2 of surface W bonded to 10 W, and to O of the species; its sort is unchecked against measurements", "r²SCAN": -0.01, "RPBE": -0.01, "PBEsol": 0.0}, {"member": "bare TiN(100)", "note": "2p3/2 of surface Ti bonded to 5 N, and to O of the species; its sort is unchecked against measurements", "r²SCAN": 0.43, "RPBE": 0.36, "PBEsol": 0.36}, {"member": "β-Si₃N₄(0001) with 6.0 NH₂ and 6.0 NH per nm²", "note": "1s of surface N bonded to 3 H and Si; its sort is unchecked against measurements", "r²SCAN": 3.94, "HSE06": 3.97, "PBEsol": 3.68}, {"member": "hydroxylated α-Al₂O₃(0001), with 15.3 bridging OH per nm²", "note": "1s of surface O bonded to 2 H and 2 Al; its sort is unchecked against measurements", "r²SCAN": 3.38, "HSE06": 3.4, "PBEsol": 3.16}, {"member": "hydroxylated monoclinic HfO₂(-111), with 2.3 terminal OH and 2.3 bridging OH per nm²", "note": "4f7/2 of surface Hf bonded to 6 O, and to O of the species; its sort is unchecked against measurements", "r²SCAN": 0.13, "HSE06": 0.14, "PBEsol": 0.13}], "agreement": {"margin": 0.1, "all methods": {"on_each_member's_sign": {"agree": 7, "disagree": 0, "too_close_to_tell": 3}, "on_each_pair's_order": {"agree": 38, "disagree": 0, "too_close_to_tell": 7}}, "PBEsol against r²SCAN": {"on_each_member's_sign": {"agree": 7, "disagree": 0, "too_close_to_tell": 3}, "on_each_pair's_order": {"agree": 38, "disagree": 0, "too_close_to_tell": 7}, "mean_difference": -0.059, "mean_absolute_difference_as_percent_of_the_mean_size": 8.6, "mean_absolute_difference_in_changes_between_members_as_percent_of_their_mean_size": 7.6}, "RPBE against r²SCAN": {"on_each_member's_sign": {"agree": 4, "disagree": 0, "too_close_to_tell": 3}, "on_each_pair's_order": {"agree": 16, "disagree": 0, "too_close_to_tell": 5}, "mean_difference": -0.0243, "mean_absolute_difference_as_percent_of_the_mean_size": 17.8, "mean_absolute_difference_in_changes_between_members_as_percent_of_their_mean_size": 14.3}, "HSE06 against r²SCAN": {"on_each_member's_sign": {"agree": 3, "disagree": 0}, "on_each_pair's_order": {"agree": 3, "disagree": 0}, "mean_difference": 0.02, "mean_absolute_difference_as_percent_of_the_mean_size": 0.8, "mean_absolute_difference_in_changes_between_members_as_percent_of_their_mean_size": 0.5}}}, {"quantity": "S 2p3/2 binding energy from the clean face's vacuum level, in eV", "methods_and_checks": ["Plane-wave PAW DFT in VASP 6.6.1, as the difference of total energies with and without a core hole, corrected on a surface for the hole's periodic images. Each functional takes the same structure, which r²SCAN+rVV10 in our DFT code relaxed, mostly from a learned potential's proposal. Each element's binding energies are tied to one measured line, so the functionals' agreement on their size shows little, and it's their changes between members that test them. The runs have a frozen core, and on our test molecules r²SCAN's 2p shifts of Al, Si, P and S were on average 6 to 7% larger than all-electron PySCF's, by up to 0.6 eV, and some metals' were off by as large a share or more. A small shift whose initial- and final-state parts nearly cancel can be off by a larger one. A member with unlike atoms of an element gives the sort that its note names. Unless the quantity names an element, that atom can be of another element from one member to the next, as the one that binds comes first. Outside metals each face has its own zero, its vacuum level, so a change of binding energy between faces includes that of their potentials, and spectra wouldn't show it as it stands. Members can differ in their site and coverage, and their own records have the known errors."], "members": [{"member": "β-Si₃N₄(0001) with 6.0 NH₂ and 6.0 NH per nm²", "note": "2p3/2 of S in CH3O3S (which has no bond to the surface), bonded to 3 O and C; its sort is unchecked against measurements", "r²SCAN": 171.76, "HSE06": 171.93, "PBEsol": 171.46}, {"member": "hydroxylated α-Al₂O₃(0001), with 15.3 bridging OH per nm²", "note": "2p3/2 of S in CH3O3S (which has no bond to the surface), bonded to 3 O and C; its sort is unchecked against measurements", "r²SCAN": 172.37, "HSE06": 172.53, "PBEsol": 172.06}, {"member": "hydroxylated monoclinic HfO₂(-111), with 2.3 terminal OH and 2.3 bridging OH per nm²", "note": "2p3/2 of S in CH3O3S, bonded to 3 O and C; its sort is unchecked against measurements", "r²SCAN": 173.4, "HSE06": 173.6, "PBEsol": 173.04}], "agreement": {"margin": 0.1, "all methods": {"on_each_member's_sign": {"agree": 3, "disagree": 0}, "on_each_pair's_order": {"agree": 3, "disagree": 0}}, "HSE06 against r²SCAN": {"on_each_member's_sign": {"agree": 3, "disagree": 0}, "on_each_pair's_order": {"agree": 3, "disagree": 0}, "mean_difference": 0.177, "mean_absolute_difference_as_percent_of_the_mean_size": 0.1, "mean_absolute_difference_in_changes_between_members_as_percent_of_their_mean_size": 2.4}, "PBEsol against r²SCAN": {"on_each_member's_sign": {"agree": 3, "disagree": 0}, "on_each_pair's_order": {"agree": 3, "disagree": 0}, "mean_difference": -0.323, "mean_absolute_difference_as_percent_of_the_mean_size": 0.2, "mean_absolute_difference_in_changes_between_members_as_percent_of_their_mean_size": 3.7}}}, {"quantity": "O 1s binding energy from the clean face's vacuum level, in eV", "methods_and_checks": ["Plane-wave PAW DFT in VASP 6.6.1, as the difference of total energies with and without a core hole, corrected on a surface for the hole's periodic images. Each functional takes the same structure, which r²SCAN+rVV10 in our DFT code relaxed, mostly from a learned potential's proposal. Each element's binding energies are tied to one measured line, so the functionals' agreement on their size shows little, and it's their changes between members that test them. The runs have a frozen core, and on our test molecules r²SCAN's 2p shifts of Al, Si, P and S were on average 6 to 7% larger than all-electron PySCF's, by up to 0.6 eV, and some metals' were off by as large a share or more. A small shift whose initial- and final-state parts nearly cancel can be off by a larger one. A member with unlike atoms of an element gives the sort that its note names. Unless the quantity names an element, that atom can be of another element from one member to the next, as the one that binds comes first. Outside metals each face has its own zero, its vacuum level, so a change of binding energy between faces includes that of their potentials, and spectra wouldn't show it as it stands. Members can differ in their site and coverage, and their own records have the known errors."], "members": [{"member": "β-Si₃N₄(0001) with 6.0 NH₂ and 6.0 NH per nm²", "note": "1s of O in CH3O3S (which has no bond to the surface), bonded to S; its sort is unchecked against measurements", "r²SCAN": 535.3, "HSE06": 535.27, "PBEsol": 535.39}, {"member": "hydroxylated α-Al₂O₃(0001), with 15.3 bridging OH per nm²", "note": "1s of O in CH3O3S (which has no bond to the surface), bonded to S; the mean of 2 at 535.89 and 1 at 536.14 in r²SCAN; its sort is unchecked against measurements", "r²SCAN": 535.97, "HSE06": 535.93, "PBEsol": 536.04}, {"member": "hydroxylated monoclinic HfO₂(-111), with 2.3 terminal OH and 2.3 bridging OH per nm²", "note": "1s of O in CH3O3S, bonded to S, and to Hf of the surface; its sort is unchecked against measurements", "r²SCAN": 537.02, "HSE06": 537.01, "PBEsol": 537.03}], "agreement": {"margin": 0.1, "all methods": {"on_each_member's_sign": {"agree": 3, "disagree": 0}, "on_each_pair's_order": {"agree": 3, "disagree": 0}}, "HSE06 against r²SCAN": {"on_each_member's_sign": {"agree": 3, "disagree": 0}, "on_each_pair's_order": {"agree": 3, "disagree": 0}, "mean_difference": -0.0267, "mean_absolute_difference_as_percent_of_the_mean_size": 0.0, "mean_absolute_difference_in_changes_between_members_as_percent_of_their_mean_size": 1.7}, "PBEsol against r²SCAN": {"on_each_member's_sign": {"agree": 3, "disagree": 0}, "on_each_pair's_order": {"agree": 3, "disagree": 0}, "mean_difference": 0.0567, "mean_absolute_difference_as_percent_of_the_mean_size": 0.0, "mean_absolute_difference_in_changes_between_members_as_percent_of_their_mean_size": 4.7}}}, {"quantity": "C 1s binding energy from the clean face's vacuum level, in eV", "methods_and_checks": ["Plane-wave PAW DFT in VASP 6.6.1, as the difference of total energies with and without a core hole, corrected on a surface for the hole's periodic images. Each functional takes the same structure, which r²SCAN+rVV10 in our DFT code relaxed, mostly from a learned potential's proposal. Each element's binding energies are tied to one measured line, so the functionals' agreement on their size shows little, and it's their changes between members that test them. The runs have a frozen core, and on our test molecules r²SCAN's 2p shifts of Al, Si, P and S were on average 6 to 7% larger than all-electron PySCF's, by up to 0.6 eV, and some metals' were off by as large a share or more. A small shift whose initial- and final-state parts nearly cancel can be off by a larger one. A member with unlike atoms of an element gives the sort that its note names. Unless the quantity names an element, that atom can be of another element from one member to the next, as the one that binds comes first. Outside metals each face has its own zero, its vacuum level, so a change of binding energy between faces includes that of their potentials, and spectra wouldn't show it as it stands. Members can differ in their site and coverage, and their own records have the known errors."], "members": [{"member": "β-Si₃N₄(0001) with 6.0 NH₂ and 6.0 NH per nm²", "note": "1s of C in CH3O3S (which has no bond to the surface), bonded to 3 H and S; its sort is unchecked against measurements", "r²SCAN": 289.56, "HSE06": 289.61, "PBEsol": 289.54}, {"member": "hydroxylated α-Al₂O₃(0001), with 15.3 bridging OH per nm²", "note": "1s of C in CH3O3S (which has no bond to the surface), bonded to 3 H and S; its sort is unchecked against measurements", "r²SCAN": 290.07, "HSE06": 290.11, "PBEsol": 290.04}, {"member": "hydroxylated monoclinic HfO₂(-111), with 2.3 terminal OH and 2.3 bridging OH per nm²", "note": "1s of C in CH3O3S, bonded to 3 H and S; its sort is unchecked against measurements", "r²SCAN": 290.69, "HSE06": 290.75, "PBEsol": 290.63}], "agreement": {"margin": 0.1, "all methods": {"on_each_member's_sign": {"agree": 3, "disagree": 0}, "on_each_pair's_order": {"agree": 3, "disagree": 0}}, "HSE06 against r²SCAN": {"on_each_member's_sign": {"agree": 3, "disagree": 0}, "on_each_pair's_order": {"agree": 3, "disagree": 0}, "mean_difference": 0.05, "mean_absolute_difference_as_percent_of_the_mean_size": 0.0, "mean_absolute_difference_in_changes_between_members_as_percent_of_their_mean_size": 1.8}, "PBEsol against r²SCAN": {"on_each_member's_sign": {"agree": 3, "disagree": 0}, "on_each_pair's_order": {"agree": 3, "disagree": 0}, "mean_difference": -0.0367, "mean_absolute_difference_as_percent_of_the_mean_size": 0.0, "mean_absolute_difference_in_changes_between_members_as_percent_of_their_mean_size": 3.5}}}]}